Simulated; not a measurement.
{"formula": "YBS3", "space_group": "P2_1/c", "property": "Seebeck coefficient against doping and temperature", "of": {"carriers": "holes"}, "method": {"name": "Boltzmann equation at a constant relaxation time, on r²SCAN's bands with spin–orbit coupling", "program": "The DFT code and BoltzTraP2 26.3.1", "known_error": "In our only tests with gaps over 1 eV in r²SCAN, on three oxides and TiCoSb, whose gaps reach 2.2 eV, it fell short of all 14 measured coefficients, typically by a third. Our checks add no k-points between the lines that a note describes, so a value can occasionally be off by several times what they show, above all where many bands cross near an edge, as in a supercell."}, "notes": ["Each mass is that of one parabolic band with as many holes and the same conductivity or Seebeck coefficient.", "The values without an axis are for grains of all orientations side by side. In so low a symmetry the axes are the conductivity's principal ones, which are found anew at each doping and temperature.", "While one sign of carrier conducts, the coefficient depends on how the relaxation time changes with energy, and not on its length. The second set of values has scattering in proportion to the density of states, which in doped crystals missed measurements by more, nearly always falling short, and sometimes had the wrong sign.", "The highest power factor is sought among the dopings of 10¹⁷ to 10²¹ per cm³ that give the coefficient the carriers' own sign, and leave the Fermi level within 0.5 eV of the gap.", "Doping only moves the Fermi level in the static crystal's bands, which is crude at 10²¹ per cm³. Phonon drag and polarons are left out, and whether the crystal can be so doped or so heated isn't calculated.", "The remaining notes are on the crystal's structure and ground state.", "The gap in r²SCAN is typically 20 to 30% too narrow, by our tests."], "structure": {"cell": {"a": 6.262, "b": 7.133, "c": 10.463, "beta": 124.07}, "sites": [["Y", "4e", 0.2028, 0.1282, 0.2474], ["B", "4e", 0.1972, 0.6521, 0.0936], ["S", "4e", 0.0617, 0.1973, 0.9321], ["S", "4e", 0.2756, 0.6855, 0.9523], ["S", "4e", 0.3843, 0.0041, 0.7551]], "relaxed_in": "r²SCAN", "starting_structure": "a calculated one from the Alexandria database"}, "values": {"net_doping_per_cm3": [1e+18, 1e+19, 1e+20, 1e+21], "seebeck_coefficient_microvolt_per_K": {"300 K": [614, 416, 223, 76], "600 K": [706, 508, 312, 136], "900 K": [754, 556, 359, 169]}, "seebeck_coefficient_with_scattering_by_density_of_states_microvolt_per_K": {"300 K": [571, 374, 182, 27], "600 K": [648, 450, 254, 75], "900 K": [697, 499, 302, 115]}, "seebeck_coefficient_by_axis_microvolt_per_K": {"best conducting": {"300 K": [620, 423, 230, 85], "600 K": [719, 521, 326, 151], "900 K": [768, 570, 372, 182]}, "second": {"300 K": [604, 406, 212, 50], "600 K": [675, 477, 280, 93], "900 K": [714, 516, 318, 123]}, "third": {"300 K": [600, 403, 218, 122], "600 K": [736, 538, 345, 170], "900 K": [789, 590, 393, 201]}}, "conductivity_over_relaxation_time_1e18_per_ohm_m_s": {"300 K": [0.019, 0.19, 1.9, 16], "600 K": [0.016, 0.16, 1.6, 14], "900 K": [0.013, 0.13, 1.3, 12]}, "conductivity_over_relaxation_time_by_axis_1e18_per_ohm_m_s": {"best conducting": {"300 K": [0.033, 0.33, 3.3, 31], "600 K": [0.031, 0.31, 3.1, 29], "900 K": [0.027, 0.27, 2.7, 25]}, "second": {"300 K": [0.022, 0.22, 2.1, 15], "600 K": [0.016, 0.16, 1.5, 11], "900 K": [0.011, 0.11, 1.1, 8.3]}, "third": {"300 K": [0.0023, 0.023, 0.21, 2.2], "600 K": [0.0022, 0.022, 0.21, 2.2], "900 K": [0.0021, 0.021, 0.21, 2.1]}}, "fermi_level_below_the_valence_band_top_eV": {"300 K": [-0.12, -0.06, 0.0, 0.12], "600 K": [-0.3, -0.18, -0.06, 0.1], "900 K": [-0.51, -0.33, -0.15, 0.06]}, "conductivity_mass_in_electron_masses": {"300 K": [1.5, 1.5, 1.5, 1.8], "600 K": [1.7, 1.7, 1.8, 2.0], "900 K": [2.1, 2.1, 2.1, 2.4]}, "seebeck_mass_in_electron_masses": {"300 K": [2.5, 2.5, 2.5, 2.6], "600 K": [2.6, 2.6, 2.6, 2.7], "900 K": [2.5, 2.5, 2.5, 2.4]}, "highest_power_factor_over_relaxation_time_1e10_W_per_m_K2_s": {"300 K": 11, "600 K": 26, "900 K": 34}, "doping_at_that_power_factor_per_cm3": {"300 K": 3e+20, "600 K": 8e+20, "900 K": 9e+20}, "seebeck_coefficient_at_that_power_factor_microvolt_per_K": {"300 K": 145, "600 K": 152, "900 K": 175}, "gap_of_these_bands_eV": 2.27}, "ground_state": {"method": "r²SCAN", "program": "dft", "energy_above_hull_meV_per_atom": 28, "magnetic_order": "none"}, "notes_on_the_results": {"notes": ["The bands have a gap of 2.27 eV, against a gap of 2.27 eV without spin–orbit coupling.", "Within 0.3 eV of their top, the valence bands have maxima at the zone-boundary point k = (0.5, 0, 0) (one valley), at the zone-boundary point k = (0.5, 0, 0) (one valley, 0.11 eV lower) and at Γ (one valley, 0.22 eV lower). Here k is in the reciprocal axes of the conventional cell. Valleys with a barrier of under 15 meV between them count as one. Where two bands cross, the interpolation can make the crossing look like a valley.", "The sums count the calculated bands' states within 1.2 eV of the band edges, with BoltzTraP2's limit on the Fermi function's argument (fd._FD_XMAX) set to 60. For the second set, our script finds the mean squared velocity at each energy in bins of 0.005 meV, on up to eight randomly shifted k-meshes.", "BoltzTraP2 interpolated the bands from 556 k-points that symmetry leaves distinct, and misses further points near the edges by about 1 meV. The crystal's lattice planes lie up to 8.7 Å apart, so each k-point near a band edge was put on a line of 16 across the zone, at right angles to those planes. As a check, the sums were repeated with lines of half as many, and with a Fourier series that is smoother from one line to the next, each time with other random shifts. That changes the given tables of Seebeck coefficients and conductivities by 4% or less, with a coefficient's size taken as at least 86 μV/K and at most 500."]}, "run_times": {"this_property": ["r²SCAN+SOC single point with band energies, 3 runs (20 atoms, 24 k-points): from 8 s (bands at 5 k-points) to 84 s (bands at 218 k-points) on 16 vCPUs (AMD EPYC), summing to 1.9 min.", "r²SCAN+SOC single point with band energies, 2 runs (20 atoms, 24 k-points, bands at 168 k-points): 64 s to 3.0 min each on 16 vCPUs (Intel Xeon).", "BoltzTraP2, band interpolation and Boltzmann transport, 3 runs (20 atoms, 14 bands): from 11 s (300 irreducible k-points) to 16 s (556 irreducible k-points) on 4 vCPUs (Intel Xeon), summing to 40 s.", "BoltzTraP2, band interpolation and search for valleys (20 atoms, 14 bands, 226 irreducible k-points): 3 s on 4 vCPUs (AMD EPYC).", "Together these used 98 vCPU-minutes."]}}